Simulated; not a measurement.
{"formula": "Ga2Al2As2O9", "space_group": "Pbam", "property": "point defect", "of": {"defect": "Se on As's site"}, "method": {"name": "DD-RSH-CAM supercell at one k-point, with the atoms held where r²SCAN left them after a search in PBEsol, and corrected for its size", "program": "VASP 6.6.1, with our DFT code for the band gap and the permittivities, and pydefect 0.10.1 for the correction", "known_error": "Seventeen donors' levels were 0.19 eV from measured ones on average, but the six deeper than 0.1 eV were 0.4 off and the worst 1.7."}, "notes": ["Charges from +1 to −3 were calculated, in a supercell of 60 atoms whose images lie 9.6 Å apart. There, at one mean-value k-point, away from Γ, VASP relaxed 17 defect structures with PBEsol, and then, with r²SCAN, the best at each charge that the defect held. A relaxation stops, often at its first step in the second functional, once it is predicted to gain under 4 meV more in the first or 8 meV in the second, and that gain is counted. One that runs out of steps may have up to 50 meV left. The size correction (after Kumagai and Oba) uses a static permittivity of 10.0 to 11.3 by axis.", "Only the nearest neighbours are listed, so longer bonds may be left out.", "In our tests on nine oxides of Zn, Cd or main-group metals, DD-RSH-CAM's gap was always wider than the measured one, by 0.7 eV on average. So this gap may be too wide, and levels may lie nearer one edge or both than is given.", "The remaining notes are on the crystal's structure and ground state.", "The gap in r²SCAN is typically 20 to 30% too narrow, by our tests."], "caution": "Some of these results are doubtful; see the notes after them.", "structure": {"cell": {"a": 7.787, "b": 7.935, "c": 5.645}, "sites": [["Ga", "4g", 0.1559, 0.3376, 0], ["Al", "4e", 0, 0, 0.245], ["As", "4h", 0.1892, 0.6851, 0.5], ["O", "2c", 0, 0.5, 0], ["O", "4g", 0.1177, 0.8988, 0], ["O", "4h", 0.1354, 0.9082, 0.5], ["O", "8i", 0.1501, 0.1942, 0.2664]], "relaxed_in": "r²SCAN", "starting_structure": "a guess, made by putting other elements into another crystal's structure, and relaxing or resizing it with learned potentials"}, "values": {"host_band_gap_eV": 6.32, "stable_charges": [1, -1, -3], "transition_levels": [{"charges": "+1/-1", "above_valence_band_eV": 3.99, "below_conduction_band_eV": 2.33}, {"charges": "-1/-3", "above_valence_band_eV": 4.63, "below_conduction_band_eV": 1.69}]}, "ground_state": {"method": "r²SCAN", "program": "our DFT code", "energy_above_hull_meV_per_atom": 0, "magnetic_order": "none"}, "notes_on_the_results": {"notes": ["VASP then ran DD-RSH-CAM on five of the defect's structures and on the perfect cell, with the atoms held. Those are the states that were stable in r²SCAN or might become so, and the hybrid hasn't tested any other charge. The valence-band top is the perfect cell's highest level, moved by r²SCAN's step from its k-point to the true top, and the gap of 6.3 eV is DD-RSH-CAM's by our DFT code. DD-RSH-CAM's share of exact exchange falls from 100% at short range to 28% at long range, which is the inverse of the crystal's electronic permittivity, and is half way between at 0.3 Å.", "As the Fermi level rises through the gap, the defect's charge goes from +1 to −1, then −3. (+1/−1) lies 3.99 eV above the valence-band top and 2.33 eV below the conduction-band bottom. It takes more than one electron at once (negative U), and there the charge 0 lies 0.14 eV higher. (−1/−3) lies 4.63 eV above the valence-band top and 1.69 eV below the conduction-band bottom. It takes more than one electron at once (negative U), and there the charge −2 lies 0.40 eV higher.", "Counting from the valence-band top, the study from r²SCAN's energies, in HSE06's gap of 5.0 eV, has (+1/−1) at 2.98 eV; (−1/−3) at 3.61 eV. That puts (+1/−1) 2.01 eV and (−1/−3) 1.38 eV below HSE06's conduction-band bottom.", "At a charge of +1, it has 3 O at 1.75 Å, where As had 3 O at 1.82 Å. At a charge of −1, it has 2 O at 1.83 Å, where As had 3 O at 1.82 Å (of which 1 O is now 2.82 Å away), and lies 0.3 Å off the site, and one O atom has moved 0.9 Å away from the defect's site. At a charge of −3, it has 1 O at 1.90 Å, where As had 3 O at 1.82 Å (of which 2 O are now 3.03 to 3.39 Å away), and lies 1.3 Å off the site, and one O atom has moved 0.8 Å away from the defect's site.", "At a charge of +1, DD-RSH-CAM leaves a force of 2.3 eV/Å, net of any in the perfect cell, on an atom, so that state might gain up to some tenths of an eV by relaxing."]}, "run_times": {"this_property": ["Our DFT code, r²SCAN DFPT permittivity and Born charges with their ground state (30 atoms, 24 k-points, further k-points of its own for the field's response): 19 s on 16 vCPUs (AMD EPYC).", "Our DFT code, RPA@r²SCAN dielectric matrix at one q-point with its ground state (30 atoms, 2 k-points, 1,455 empty bands, 150 eV screening cutoff): 44 s on 16 vCPUs (Intel Xeon).", "Our DFT code, DD-RSH-CAM single point (30 atoms, 16 k-points): 44 s on 16 vCPUs (AMD EPYC).", "Our DFT code, DD-RSH-CAM's screened stand-in single point with band energies (30 atoms, 16 k-points, bands at 2 k-points): 1.8 min on 16 vCPUs (AMD EPYC).", "Our DFT code, r²SCAN single point (30 atoms, 24 k-points): 20 s on 4 vCPUs (Intel Xeon).", "Our DFT code, HSE06 single point with band energies (30 atoms, 16 k-points, bands at 2 k-points): 2.4 min on 16 vCPUs (Intel Xeon).", "Our DFT code, r²SCAN single point with band energies (30 atoms, 54 k-points, bands at 4 k-points): 34 s on 4 vCPUs (Intel Xeon).", "Our DFT code, r²SCAN DFPT Γ-point phonons, permittivity and Born charges with their ground state (30 atoms, 24 k-points, further k-points of its own for the field's response): 80 s on 16 vCPUs (Intel Xeon).", "pydefect, finite-size charge corrections, 22 runs: 2 to 4 s each on 4 vCPUs, summing to 52 s.", "Its runs, timed or not, include those on the perfect crystal, and the semilocal search for the defect's structures."]}}